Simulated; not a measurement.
{"formula": "BaB2Te2S6", "space_group": "P-1", "property": "band gap", "method": {"name": "HSE06, without phonons or spin–orbit coupling, but for the values that name the coupling", "program": "dft", "known_error": "In our tests on 150 semiconductors to which it gave 1 to 4 eV, HSE06 missed the measured gap by 0.3 eV on average, and was up to about 1 eV too narrow in ionic ones."}, "notes": ["HSE06's band edges were sought on its k-mesh, at points where the ground state's bands lie at or near their edges, and where its own levels pointed to a narrower gap. So a place that symmetry doesn't fix is usually taken from those bands, and is only rough.", "The change that spin–orbit coupling makes to the gap is from HSE06 made self-consistent with it.", "Coordinates of k are in the reciprocal axes of the conventional cell."], "caution": "The crystal's structure or ground state is in some doubt; see the notes after the results.", "values": {"band_gap_eV": 1.23, "gap_type": "indirect", "valence_top_at": "zone-boundary point k = (0, 0.5, 0.5)", "conduction_bottom_at": "zone-boundary point k = (0, 0, 0.5)", "least_direct_gap_eV": 1.32, "least_direct_gap_at": "near k = (0.03, 0.34, 0.45)", "band_gap_with_spin_orbit_eV": 1.27, "least_direct_gap_with_spin_orbit_eV": 1.35}, "structure": {"cell": {"a": 4.653, "b": 5.493, "c": 12.737, "alpha": 91.26, "beta": 100.47, "gamma": 66.55}, "sites": [["Ba", "1a", 0, 0, 0], ["B", "2i", 0.5313, 0.1859, 0.2121], ["Te", "2i", 0.1554, 0.1237, 0.5795], ["S", "2i", 0.2462, 0.1724, 0.7802], ["S", "2i", 0.3642, 0.3649, 0.0873], ["S", "2i", 0.5118, 0.325, 0.3448]], "relaxed_in": "r²SCAN+rVV10", "starting_structure": "a calculated one from the Alexandria database"}, "ground_state": {"method": "r²SCAN+rVV10", "program": "dft", "energy_above_hull_meV_per_atom": 119, "band_gap_eV": 0.81, "band_gap_with_spin_orbit_eV": 0.83, "magnetic_order": "none"}, "notes_on_the_results": {"notes": ["The remaining notes are on the crystal's structure and ground state.", "The crystal's relaxation moved far from the starting structure."]}, "run_times": {"this_property": ["HSE06 single point with band energies, 2 runs (11 atoms): 12 s (12 k-points, bands at 4 k-points) and 18 s (50 k-points, bands at 7 k-points) on 16 vCPUs (AMD EPYC).", "HSE06+SOC single point with band energies (11 atoms, 12 k-points, bands at 4 k-points): 55 s on 16 vCPUs (AMD EPYC).", "Together these used 23 vCPU-minutes."]}}